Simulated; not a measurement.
{"series": "A molecule breaks one of a surface atom's bonds (the etchant: Cl₂; the proton's relay: none; the surface: Si(100)-(2×1), with one Cl on each dimer atom; the site: 1; the bond: to *Si (a back bond); the atom's end groups: Cl; the atom's bonds to the solid: 3)", "what_changes": "the strain, in %", "about": "These values are gathered from the members' own records, and the series may have further members that aren't given here. A pair of members is compared in the methods that have both. The methods disagree on it if two put it in opposite orders, each by more than any stated margin, and it's otherwise too close to tell if one is within that margin. Signs are counted likewise. A percentage is null where the mean size is within the margin. Agreement between methods doesn't show that they're right.", "quantities": [{"quantity": "the adsorption energy, in eV", "methods_and_checks": ["Plane-wave PAW DFT on slabs in VASP 6.6.1, with no zero-point terms. A learned potential proposed the structures, r²SCAN+rVV10 converged them, and any other method is a single point on those. Where 17 saddles from the same search were set against experiments, mostly for small molecules on silicon and metals, r²SCAN+rVV10's energy from the gas was off by 0.38 eV on average (70% of their mean size), and too low in 16. Against seven measured activation energies of eliminations from silanes, halodisilanes and germanes in the gas, r²SCAN+rVV10 with zero-point terms was off by 0.18 eV on average (8%), and missed our mark on the changes between like reactions (0.28 eV off, or about 100% of their mean size). On those molecules ωB97M-V (7%) and CCSD(T) (5%) met our marks. The highest step of one atom's removal didn't predict the measured activation energies of eight whole etches of Si and SiO₂, and missed our mark. Three of those, all by halogens or their atoms, had a stage for which no path to a stable product was found, and the other five were off by 0.8 eV on average (about 80%). These checks, and any counts of repeated searches, are from calculations in our DFT code, another code. The quickest 26 of 28 steps that were searched afresh in both codes had the same sort of outcome, though in one a search found only a part of the path. Their r²SCAN+rVV10 barriers and other energies differed by a mean 0.018 eV (under 2%), and by at most 0.05 eV but for two reaction energies (0.13 and 0.28 eV), whose searches probably found different products. The other 2 weren't compared. RPBE has no dispersion term, so can put a state that dispersion binds, as it does a large adsorbed molecule, far too high. The methods' agreement is therefore also counted without it."], "members": [{"member": "-2", "note": "Its own record lists a doubt. A search for the etchant's first reaction there has a record of its own.", "r²SCAN+rVV10": -0.19, "HSE06-D3(BJ)": -0.19, "rev-vdW-DF2": -0.17, "RPBE": 0.1}, {"member": "2", "note": "Its own record lists a doubt. A search for the etchant's first reaction there has a record of its own.", "r²SCAN+rVV10": -0.18, "HSE06-D3(BJ)": -0.18, "rev-vdW-DF2": -0.17, "RPBE": 0.11}], "agreement": {"margin": 0.03, "all methods but RPBE": {"on_each_member's_sign": {"agree": 2, "disagree": 0}, "on_each_pair's_order": {"agree": 0, "disagree": 0, "too_close_to_tell": 1}}, "all methods": {"on_each_member's_sign": {"agree": 0, "disagree": 2}, "on_each_pair's_order": {"agree": 0, "disagree": 0, "too_close_to_tell": 1}}, "HSE06-D3(BJ) against r²SCAN+rVV10": {"on_each_member's_sign": {"agree": 2, "disagree": 0}, "on_each_pair's_order": {"agree": 0, "disagree": 0, "too_close_to_tell": 1}, "mean_difference": 0.0, "mean_absolute_difference_as_percent_of_the_mean_size": 0.0, "mean_absolute_difference_in_changes_between_members_as_percent_of_their_mean_size": null}, "rev-vdW-DF2 against r²SCAN+rVV10": {"on_each_member's_sign": {"agree": 2, "disagree": 0}, "on_each_pair's_order": {"agree": 0, "disagree": 0, "too_close_to_tell": 1}, "mean_difference": 0.015, "mean_absolute_difference_as_percent_of_the_mean_size": 8.1, "mean_absolute_difference_in_changes_between_members_as_percent_of_their_mean_size": null}, "RPBE against r²SCAN+rVV10": {"on_each_member's_sign": {"agree": 0, "disagree": 2}, "on_each_pair's_order": {"agree": 0, "disagree": 0, "too_close_to_tell": 1}, "mean_difference": 0.29, "mean_absolute_difference_as_percent_of_the_mean_size": 156.8, "mean_absolute_difference_in_changes_between_members_as_percent_of_their_mean_size": null}}}, {"quantity": "the reaction energy, in eV", "methods_and_checks": ["Plane-wave PAW DFT on slabs in VASP 6.6.1, with no zero-point terms. A learned potential proposed the structures, r²SCAN+rVV10 converged them, and any other method is a single point on those. Where 17 saddles from the same search were set against experiments, mostly for small molecules on silicon and metals, r²SCAN+rVV10's energy from the gas was off by 0.38 eV on average (70% of their mean size), and too low in 16. Against seven measured activation energies of eliminations from silanes, halodisilanes and germanes in the gas, r²SCAN+rVV10 with zero-point terms was off by 0.18 eV on average (8%), and missed our mark on the changes between like reactions (0.28 eV off, or about 100% of their mean size). On those molecules ωB97M-V (7%) and CCSD(T) (5%) met our marks. The highest step of one atom's removal didn't predict the measured activation energies of eight whole etches of Si and SiO₂, and missed our mark. Three of those, all by halogens or their atoms, had a stage for which no path to a stable product was found, and the other five were off by 0.8 eV on average (about 80%). These checks, and any counts of repeated searches, are from calculations in our DFT code, another code. The quickest 26 of 28 steps that were searched afresh in both codes had the same sort of outcome, though in one a search found only a part of the path. Their r²SCAN+rVV10 barriers and other energies differed by a mean 0.018 eV (under 2%), and by at most 0.05 eV but for two reaction energies (0.13 and 0.28 eV), whose searches probably found different products. The other 2 weren't compared. RPBE has no dispersion term, so can put a state that dispersion binds, as it does a large adsorbed molecule, far too high. The methods' agreement is therefore also counted without it."], "members": [{"member": "-2", "note": "Its own record lists a doubt. A search for the etchant's first reaction there has a record of its own.", "r²SCAN+rVV10": -1.33, "HSE06-D3(BJ)": -1.21, "rev-vdW-DF2": -1.27, "RPBE": 0.21}, {"member": "2", "note": "Its own record lists a doubt. A search for the etchant's first reaction there has a record of its own.", "r²SCAN+rVV10": -1.79, "HSE06-D3(BJ)": -1.66, "rev-vdW-DF2": -1.68, "RPBE": -0.3}], "agreement": {"margin": 0.03, "all methods but RPBE": {"on_each_member's_sign": {"agree": 2, "disagree": 0}, "on_each_pair's_order": {"agree": 1, "disagree": 0}}, "all methods": {"on_each_member's_sign": {"agree": 1, "disagree": 1}, "on_each_pair's_order": {"agree": 1, "disagree": 0}}, "HSE06-D3(BJ) against r²SCAN+rVV10": {"on_each_member's_sign": {"agree": 2, "disagree": 0}, "on_each_pair's_order": {"agree": 1, "disagree": 0}, "mean_difference": 0.125, "mean_absolute_difference_as_percent_of_the_mean_size": 8.0, "mean_absolute_difference_in_changes_between_members_as_percent_of_their_mean_size": 2.2}, "rev-vdW-DF2 against r²SCAN+rVV10": {"on_each_member's_sign": {"agree": 2, "disagree": 0}, "on_each_pair's_order": {"agree": 1, "disagree": 0}, "mean_difference": 0.085, "mean_absolute_difference_as_percent_of_the_mean_size": 5.4, "mean_absolute_difference_in_changes_between_members_as_percent_of_their_mean_size": 10.9}, "RPBE against r²SCAN+rVV10": {"on_each_member's_sign": {"agree": 1, "disagree": 1}, "on_each_pair's_order": {"agree": 1, "disagree": 0}, "mean_difference": 1.52, "mean_absolute_difference_as_percent_of_the_mean_size": 97.1, "mean_absolute_difference_in_changes_between_members_as_percent_of_their_mean_size": 10.9}}}]}